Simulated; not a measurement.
{"formula": "Rb3TlCe2Se6", "space_group": "C2/m", "property": "orbital make-up of the electronic states", "method": {"name": "r²SCAN+rVV10, with Löwdin's projections of the states", "program": "our DFT code", "known_error": "In our tests on 61 crystals, our DFT code and VASP agreed within 0.05 eV on a centre and 1 point on a share nine times in ten, but another choice of orbitals often changes a share by 10 to 60% of itself, and typically moves a centre by 0.1 eV, or by 0.3 for an early metal's d and 0.7 for a metal's p."}, "notes": ["Our DFT code projects the states on free atoms' orbitals, made orthogonal by Löwdin's method, and our own script averages over energy, so counts and shares are approximate.", "A shell's centre is the mean energy of the middle 80% of its filled states, over all its element's atoms, and its marks are the means around their 10% and 90% points. Its count includes its share of the bonds, so a formally empty shell has one too.", "Energies are from the valence-band top, and states are counted down to −12 eV, or −17 for Rb 4p, Tl 6s, Tl 6p, Ce 5d and Se 4p. A shell may have gaps between its marks, so its centre is a mean and needn't be a level. Weight in a distant band can pull a mark far out, and the centre too.", "The shares of the highest filled and the lowest empty state are means over any states that are degenerate with them. Those within 0.3 eV can differ, since a flatter band nearby can outweigh that state.", "The rest of the states lies in shells that aren't named, such as most elements' outer s, or in no orbital, as between the atoms. Most metals' empty p shells aren't projected on, so their neighbours' counts and shares take in part of that weight.", "The d shell of Ce is wide enough to take in part of the neighbours' states, so its weight in the filled states can be too high.", "These states are calculated without spin–orbit coupling, which would split Ce 4f, Rb 4p, Se 4p and Tl 6p.", "The remaining notes are on the crystal's structure and ground state.", "r²SCAN leaves the 4f electron of trivalent Ce at the Fermi level, which can make an insulator a metal. A partly filled 4f shell has several states in r²SCAN, and a calculation can end in one that is up to 0.1 eV per atom above the lowest.", "Without spin–orbit coupling, a narrow gap in r²SCAN+rVV10 of a compound of Sb, Te, Hg or Tl can be too wide as well as too narrow."], "caution": "The crystal's structure or ground state is in some doubt; see the notes after the results.", "values": {"filled_shells": {"Rb 4p": {"electrons_per_atom": 6.0, "centre_eV": -10.77, "lower_mark_eV": -11.2, "upper_mark_eV": -10.6}, "Tl 6s": {"electrons_per_atom": 1.9, "centre_eV": -3.76, "lower_mark_eV": -5.0, "upper_mark_eV": -0.1}, "Tl 6p": {"electrons_per_atom": 1.1, "centre_eV": null, "lower_mark_eV": null, "upper_mark_eV": -1.3}, "Ce 5d": {"electrons_per_atom": 2.1, "centre_eV": null, "lower_mark_eV": null, "upper_mark_eV": -1.1}, "Ce 4f": {"electrons_per_atom": 1.0, "centre_eV": -1.03, "lower_mark_eV": -1.7, "upper_mark_eV": -0.4}, "Se 4p": {"electrons_per_atom": 4.7, "centre_eV": -1.66, "lower_mark_eV": -2.7, "upper_mark_eV": -0.8}}, "shares_within_0.3_eV_of_the_valence_band_top_percent": {"Se 4p": 49, "Tl 6s": 26, "Ce 4f": 12, "Ce 5d": 10, "the rest": 3}, "shares_within_0.3_eV_of_the_conduction_band_bottom_percent": {"Ce 4f": 96, "Se 4p": 2, "Ce 5d": 1, "the rest": 1}, "shares_of_the_highest_filled_state_percent": {"Se 4p": 49, "Tl 6s": 24, "Ce 4f": 13, "Ce 5d": 9, "the rest": 5}, "shares_of_the_lowest_empty_state_percent": {"Ce 4f": 99, "Tl 6p": 1}}, "structure": {"cell": {"a": 7.648, "b": 13.169, "c": 8.158, "beta": 107.95}, "sites": [["Rb", "2a", 0, 0, 0], ["Rb", "4g", 0, 0.3482, 0], ["Tl", "2d", 0, 0.5, 0.5], ["Ce", "4h", 0, 0.1683, 0.5], ["Se", "4i", 0.1985, 0, 0.6962], ["Se", "8j", 0.2465, 0.1847, 0.2959]], "relaxed_in": "r²SCAN+rVV10", "starting_structure": "a calculated one from the Alexandria database"}, "ground_state": {"method": "r²SCAN+rVV10", "program": "our DFT code", "energy_above_hull_meV_per_atom": 27, "magnetic_order": "none"}, "notes_on_the_results": {"notes": ["Part of Tl 6p lies far down, among the s bands, which pull its lower mark down to −11.9 eV, and can pull its centre too, which comes out at −3.40 eV, so neither is given as a value.", "Part of Ce 5d lies far down, among the s bands, which pull its lower mark down to −11.3 eV, and can pull its centre too, which comes out at −3.00 eV, so neither is given as a value.", "The highest energy at which Rb 4p holds most of the states is −10.34 eV, and the next band begins 0.05 eV above that.", "The remaining notes are on the crystal's structure and ground state.", "Its Ce comes out tetravalent, with no moment, which is doubtful in a compound without N, O, F or Cl: in our tests Ce was trivalent in all 30 such compounds that had a gap and a measured structure, though most of their formulas ask for that. So the real crystal, if it exists, may have moments on Ce, and then a narrower gap or none, whatever the method's usual error."]}, "run_times": {"this_property": ["Our DFT code, r²SCAN+rVV10 single point with density of states (12 atoms, 100 k-points, 567-point k-mesh for the density of states): 96 s on 16 vCPUs (Intel Xeon)."]}}